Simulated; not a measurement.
{"formula": "TbHo3S6", "space_group": "P2_1/m", "property": "point defect", "of": {"defect": "Mg on Tb's site"}, "method": {"name": "r²SCAN supercell at one k-point, searched from several starting structures in PBEsol, corrected for its size, and set against HSE06's band edges", "program": "VASP 6.6.1, with our DFT code for the band edges and the permittivity, and pydefect 0.10.1 for the correction", "known_error": "Twenty-four acceptors' levels were 0.26 eV from measured ones on average, and mostly too deep; formation energies were 0.5 eV off for Schottky and Frenkel pairs, nearly all in halides, and a like calculation of neutral oxygen vacancies was 0.8 eV off."}, "notes": ["Charges from +1 to −1 were calculated, in a supercell of 60 atoms whose images lie 11.0 Å apart. There, at one mean-value k-point, away from Γ, VASP relaxed ten defect structures with PBEsol, and then, with r²SCAN, the best at each charge that the defect held. A relaxation stops, often at its first step in the second functional, once it is predicted to gain under 4 meV more in the first or 8 meV in the second, and that gain is counted. One that runs out of steps may have up to 50 meV left. The size correction (after Kumagai and Oba) uses a static permittivity of 14.6 to 17.7 by axis.", "This Mg has no valence electron left to give once the defect's charge is −1, so at +1 the further holes are on the host's atoms. Only the nearest neighbours are listed, so longer bonds may be left out.", "The remaining notes are on the crystal's structure and ground state.", "Tb and Ho are calculated as trivalent, with their 4f electrons held in the core, so those moments and levels are left out. Their PAW files are pslibrary's, regenerated with an added f projector that was set by agreement with VASP.", "The gap in r²SCAN is typically 20 to 30% too narrow, by our tests."], "caution": "Some of these results are doubtful; see the notes after them.", "structure": {"cell": {"a": 10.966, "b": 3.925, "c": 11.233, "beta": 108.77}, "sites": [["Tb", "2e", 0.0452, 0.25, 0.1913], ["Ho", "2e", 0.1611, 0.25, 0.5843], ["Ho", "2e", 0.4343, 0.25, 0.3317], ["Ho", "2e", 0.682, 0.25, 0.0032], ["S", "2e", 0.1122, 0.25, 0.9626], ["S", "2e", 0.3973, 0.25, 0.5623], ["S", "2e", 0.4774, 0.25, 0.1127], ["S", "2e", 0.7433, 0.25, 0.7757], ["S", "2e", 0.8077, 0.25, 0.2509], ["S", "2e", 0.9184, 0.25, 0.5975]], "relaxed_in": "r²SCAN", "starting_structure": "a calculated one from the Alexandria database"}, "values": {"host_band_gap_eV": 1.9, "stable_charges": [1, -1], "further_charges_may_be_stable": true, "transition_levels": [{"charges": "+1/-1", "above_valence_band_eV": 0.38, "below_conduction_band_eV": 1.52}], "formation_energy_with_fermi_level_at_valence_band_top_eV": {"+1": 1.27, "-1": 2.03}, "formation_energy_with_fermi_level_in_mid_gap_eV": 1.08, "growth_for_these_energies": {"favours_the_defect": "most", "chemical_potentials_from_elements_at_0_K_eV": {"Mg": -3.31, "Tb": -5.96}, "in_equilibrium_with": ["solid Tb₂S₃ from the Materials Project", "solid MgS from the Materials Project", "solid TbS₂ from the Materials Project"]}}, "ground_state": {"method": "r²SCAN", "program": "our DFT code", "energy_above_hull_meV_per_atom": 3, "magnetic_order_without_4f_moments": "none"}, "notes_on_the_results": {"notes": ["Aligned by the mean electrostatic potential, HSE06's valence-band top lies 0.36 eV below r²SCAN's, and its conduction-band bottom 0.10 eV above r²SCAN's, whose gap is 1.44 eV with the supercell's settings. The 4f electrons of Tb and Ho are held in the core, so any band edge, level or trapping that they would bring is left out. Unless it is said below, a deep level stays put while those edges move, so its depth changes by that edge's shift.", "The level (+1/−1) takes more than one electron at once, but there the charge 0 lies 0.04 eV higher with its hole self-trapped (and its self-interaction taken out), so near that a negative U isn't shown.", "At a charge of −1, it has 4 S at 2.53 to 2.83 Å, where Tb had 8 S at 2.81 to 3.00 Å (of which 4 S are now 3.22 to 3.49 Å away), and lies 0.5 Å off the site. At a charge of +1, it has 6 S at 2.45 to 3.08 Å, where Tb had 8 S at 2.81 to 3.00 Å (of which 2 S are now 3.53 to 3.92 Å away), and lies 0.7 Å off the site, and one S atom has moved 1.0 Å towards the defect's site, and two S have formed a bond of 2.11 Å.", "These energies put the crystal 3 meV per atom above its competing phases of other formulas, which is within the functional's error, so it is taken as level with them, which narrows the chemical potentials' range or fixes them.", "The following capture's numbers are only for information, and aren't settled, since one of its two states is never stable. At a charge of 0 the defect can capture an electron from the conduction-band bottom, which frees 1.56 eV. The atoms then move, by 5.3 amu^½ Å in mass-weighted distance, and give 0.69 eV to phonons, so the emission peaks at 0.87 eV. Of that relaxation, 0.19 eV is the correction for the cell's size, mostly for the ions' polarisation beyond it. The motion and its forces are only those within the cell. By the forces that set off that motion, the phonons' mean energy is 27 meV, and so the Huang–Rhys factor is 25. That makes the band 0.32 eV wide at half its height in the cold, and 0.46 eV at 300 K. The two states' parabolas cross 0.27 eV up, which is the classical barrier to capture without light. Any error in HSE06's gap passes into these energies. This capture is at the level (0/−1), 0.34 eV above the valence-band top and 1.56 eV below the conduction-band bottom. That isn't among the levels above, since the state at a charge of 0 misses being stable by 0.04 eV where it comes nearest. In that state the hole traps itself. It is shared by two S, which close from 3.51 to 2.95 Å and hold 45% and 18% of its orbital.", "With the Fermi level at the valence-band top, the formation energy is 1.69 eV at a charge of 0. By these runs that charge is never stable."]}, "run_times": {"this_property": ["Our DFT code, r²SCAN single point (20 atoms, 24 k-points): 16 s on 4 vCPUs (Intel Xeon).", "Our DFT code, HSE06 single point (20 atoms, 48 k-points): 2.0 min on 32 vCPUs (Intel Xeon).", "Our DFT code, r²SCAN single point with band energies (20 atoms, 48 k-points, bands at 4 k-points): 31 s on 4 vCPUs (Intel Xeon).", "Our DFT code, r²SCAN DFPT Γ-point phonons, permittivity and Born charges with their ground state (20 atoms, 48 k-points, 336-point k-mesh for the field's response in a reduced basis): 26 min on 16 vCPUs (Intel Xeon).", "pydefect, finite-size charge corrections, 18 runs: 2 to 3 s each on 4 vCPUs (AMD EPYC), summing to 40 s.", "Its runs, timed or not, include those on the perfect crystal, and any on an element, but not those behind its hull of competing phases."]}}